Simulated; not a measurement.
{"formula": "KHS3", "space_group": "P2_1", "property": "spin–orbit splittings at the band edges", "method": {"name": "r²SCAN with spin–orbit coupling", "program": "dft", "known_error": "In our tests on 11 semiconductors with no atom heavier than tellurium, r²SCAN's split-off energies were typically 5% under the measured ones (in Carrier and Wei, arXiv:cond-mat/0403409), while its gaps are usually too narrow, and its spin splittings have had only one test against measurement (Sakano et al., arXiv:1205.3005)."}, "notes": ["The bands, and so the gap, were made self-consistent with spin–orbit coupling, with no atom moved.", "Coordinates of k are in the reciprocal axes of the conventional cell.", "The remaining notes are on the crystal's structure and ground state.", "The gap in r²SCAN is typically 20 to 30% too narrow, by our tests."], "values": {"r²SCAN_gap_without_the_coupling_eV": 2.02, "r²SCAN_gap_with_the_coupling_eV": 2.02, "valence_top_at": "zone-boundary point k = (0, 0, 0.5)", "conduction_bottom_at": "zone-boundary point k = (0.5, 0, −0.5)", "valence_spin_splitting_meV": 0, "valence_spin_splitting_coefficient_α_eV_Å": "under 0.05", "conduction_spin_splitting_meV": 0, "conduction_spin_splitting_coefficient_α_eV_Å": "under 0.05"}, "structure": {"cell": {"a": 5.098, "b": 7.624, "c": 6.24, "beta": 107.76}, "sites": [["K", "2a", 0.0319, 0, 0.3019], ["H", "2a", 0.2634, 0.089, 0.8735], ["S", "2a", 0.0777, 0.4175, 0.2179], ["S", "2a", 0.3667, 0.6099, 0.3468], ["S", "2a", 0.4826, 0.2092, 0.9036]], "relaxed_in": "r²SCAN", "starting_structure": "a calculated one from the Alexandria database"}, "ground_state": {"method": "r²SCAN", "program": "dft", "energy_above_hull_meV_per_atom": 28, "magnetic_order": "none"}, "notes_on_the_results": {"notes": ["Without the coupling, neither edge is a threefold level that lies clear of the other bands, so no split-off energy is given.", "Spins at the valence edge: the band's two branches lie within 1 meV of each other. Near the zone-boundary point k = (0, 0, 0.5) they have no splitting that is linear in k, or one with a coefficient under 0.05 eV Å. The fit gives about 0.031, which is too small to be resolved here.", "Spins at the conduction edge: the band's two branches lie within 1 meV of each other. Near the zone-boundary point k = (0.5, 0, −0.5) they have no splitting that is linear in k, or one with a coefficient under 0.05 eV Å. The fit gives about 0.018, which is too small to be resolved here."]}, "run_times": {"this_property": ["r²SCAN+SOC single point with band energies (10 atoms, 40 k-points, with a search for the band edges over many further k-points): 19 s on 16 vCPUs (AMD EPYC)."]}}